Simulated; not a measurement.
{"formula": "Ru12Zn2P7", "space_group": "P-6", "property": "Bader charges", "method": {"name": "r²SCAN, with Bader's analysis of the density", "program": "our DFT code", "known_error": "In our tests on over 100 crystals, our DFT code's and VASP's mean charges of an element differed by 0.01 e in the median, and by about 0.3 e at most, in perchlorates, where our DFT code's match a calculation with all the electrons."}, "notes": ["Sites are numbered by element in the order of the structure's list, and are given only where an element's atoms differ by 0.05 e or more.", "A Bader charge is not an oxidation state: in a salt it's usually smaller, and in an alloy it also counts how the atoms share the space.", "Our own script averages the atoms' charges, and gives any maximum of the density on a bond between two like atoms of a non-metal or metalloid to those atoms.", "Electrons between the atoms, as in an electride, count as an atom's unless the density has a maximum there."], "caution": "The crystal's structure or ground state is in some doubt; see the notes after the results.", "values": {"mean_charges_e": {"Ru": 0.04, "Zn": 0.46, "P": -0.19}, "charges_of_unlike_sites_e": {"Ru1": 0.01, "Ru2": -0.03, "Ru3": 0.0, "Ru4": 0.16, "P1": -0.1, "P2": -0.21, "P3": -0.2}, "mean_basin_volumes_Å3": {"Ru": 14.4, "Zn": 13.3, "P": 12.4}}, "structure": {"cell": {"a": 9.43, "c": 3.723}, "sites": [["Ru", "3j", 0.1318, 0.4369, 0], ["Ru", "3j", 0.3975, 0.19, 0], ["Ru", "3k", 0.0287, 0.7985, 0.5], ["Ru", "3k", 0.5338, 0.4479, 0.5], ["Zn", "1a", 0, 0, 0], ["Zn", "1d", "1/3", "2/3", 0.5], ["P", "1e", "2/3", "1/3", 0], ["P", "3j", 0.0549, 0.6392, 0], ["P", "3k", 0.2801, 0.024, 0.5]], "relaxed_in": "r²SCAN", "starting_structure": "a calculated one from the Alexandria database"}, "ground_state": {"method": "r²SCAN", "program": "our DFT code", "energy_above_hull_meV_per_atom": 5, "magnetic_order": "ferromagnetic", "kind_of_order_is_decided_in_this_method": false}, "notes_on_the_results": {"notes": ["The remaining notes are on the crystal's structure and ground state.", "The magnetic order is undecided, since the lowest states are too close to rank with confidence. DFT often gives a metal weak moments that the real one lacks, so this one's may not be real."]}, "run_times": {"this_property": ["Our DFT code, r²SCAN single point with Bader charges (21 atoms, 468 k-points, spin-polarised): 2.4 min on 16 vCPUs (AMD EPYC)."]}}